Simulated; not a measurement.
{"formula": "CuInW2O8", "space_group": "C2/c", "property": "Bader charges", "method": {"name": "r²SCAN, with Bader's analysis of the density", "program": "our DFT code", "known_error": "In our tests on over 100 crystals, our DFT code's and VASP's mean charges of an element differed by 0.01 e in the median, and by about 0.3 e at most, in perchlorates, where our DFT code's match a calculation with all the electrons."}, "notes": ["Sites are numbered by element in the order of the structure's list, and are given only where an element's atoms differ by 0.05 e or more.", "A Bader charge is not an oxidation state: in a salt it's usually smaller, and in an alloy it also counts how the atoms share the space.", "Our own script averages the atoms' charges, and gives any maximum of the density on a bond between two like atoms of a non-metal or metalloid to those atoms.", "The values leave out spin–orbit coupling.", "The remaining notes are on the crystal's structure and ground state.", "r²SCAN puts Cu's and Ag's filled d levels too high, so such a compound's gap is typically 0.8 to 1.5 eV too narrow, and can close."], "structure": {"cell": {"a": 9.583, "b": 11.667, "c": 4.97, "beta": 91.46}, "sites": [["Cu", "4e", 0, 0.1554, 0.25], ["In", "4e", 0, 0.6619, 0.25], ["W", "8f", 0.2412, 0.0883, 0.7474], ["O", "8f", 0.1187, 0.1877, 0.5963], ["O", "8f", 0.1292, 0.3178, 0.1024], ["O", "8f", 0.1454, 0.4474, 0.5618], ["O", "8f", 0.1419, 0.0502, 0.0563]], "relaxed_in": "r²SCAN", "starting_structure": "a measured one from the Crystallography Open Database"}, "values": {"mean_charges_e": {"Cu": 1.0, "In": 2.07, "W": 3.06, "O": -1.15}, "charges_of_unlike_sites_e": {"O1": -1.11, "O2": -1.11, "O3": -1.23, "O4": -1.15}, "mean_basin_volumes_Å3": {"Cu": 10.3, "In": 11.4, "W": 9.1, "O": 12.4}}, "ground_state": {"method": "r²SCAN", "program": "our DFT code", "energy_above_hull_meV_per_atom": 0, "magnetic_order": "none"}, "run_times": {"this_property": ["Our DFT code, r²SCAN single point with Bader charges (24 atoms, 144 k-points): 17 s on 16 vCPUs (AMD EPYC)."]}}